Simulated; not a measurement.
{"formula": "CuMgTi(PO4)3", "space_group": "R3c", "property": "orbital make-up of the electronic states", "method": {"name": "r²SCAN, with Löwdin's projections of the states", "program": "our DFT code", "known_error": "In our tests on 61 crystals, our DFT code and VASP agreed within 0.05 eV on a centre and 1 point on a share nine times in ten, but another choice of orbitals often changes a share by 10 to 60% of itself, and typically moves a centre by 0.1 eV, or by 0.3 for an early metal's d and 0.7 for a metal's p."}, "notes": ["Our DFT code projects the states on free atoms' orbitals, made orthogonal by Löwdin's method, and our own script averages over energy, so counts and shares are approximate.", "A shell's centre is the mean energy of the middle 80% of its filled states, over all its element's atoms, and its marks are the means around their 10% and 90% points. Its count includes its share of the bonds, so a formally empty shell has one too.", "What a shell has below the lowest energy that is counted, as in the 2s bands of N, O and F, is left out, so its count can be short.", "Energies are from the valence-band top, and states are counted down to −12 eV. A shell may have gaps between its marks, so its centre is a mean and needn't be a level. Weight in a distant band can pull a mark far out, and the centre too.", "The shares of the highest filled and the lowest empty state are means over any states that are degenerate with them. Those within 0.3 eV can differ, since a flatter band nearby can outweigh that state.", "The rest of the states lies in shells that aren't named, such as most elements' outer s, or in no orbital, as between the atoms. Most metals' empty p shells aren't projected on, so their neighbours' counts and shares take in part of that weight.", "The remaining notes are on the crystal's structure and ground state.", "r²SCAN can choose the wrong magnetic order, or give one to a crystal that really has none."], "caution": "The crystal's structure or ground state is in some doubt; see the notes after the results.", "structure": {"cell": {"a": 8.506, "c": 20.33}, "sites": [["Cu", "6a", 0, 0, 0.0016], ["Mg", "6a", 0, 0, 0.1414], ["Ti", "6a", 0, 0, 0.2873], ["P", "18b", -0.0014, 0.2933, 0.3953], ["O", "18b", 0.003, 0.2004, 0.4578], ["O", "18b", 0.0175, 0.1816, 0.0687], ["O", "18b", 0.148, 0.4754, 0.0004], ["O", "18b", 0.1693, 0.4829, 0.3854]], "relaxed_in": "r²SCAN", "starting_structure": "a calculated one from the Materials Project"}, "values": {"filled_shells": {"Cu 3d": {"electrons_per_atom": 8.8, "centre_eV": -3.59, "lower_mark_eV": -6.2, "upper_mark_eV": -1.3}, "Ti 3d": {"electrons_per_atom": 1.9, "centre_eV": -4.21, "lower_mark_eV": -7.5, "upper_mark_eV": -1.3}, "P 3p": {"electrons_per_atom": 1.0, "centre_eV": -5.31, "lower_mark_eV": -6.8, "upper_mark_eV": -2.4}, "O 2p": {"electrons_per_atom": 5.0, "centre_eV": -3.1, "lower_mark_eV": -6.9, "upper_mark_eV": -0.6}}, "shares_within_0.3_eV_of_the_valence_band_top_percent": {"O 2p": 94, "Cu 3d": 4, "the rest": 1}, "shares_within_0.3_eV_of_the_conduction_band_bottom_percent": {"Cu 3d": 50, "O 2p": 43, "P 3p": 1, "the rest": 6}, "shares_of_the_highest_filled_state_percent": {"O 2p": 99, "the rest": 1}, "shares_of_the_lowest_empty_state_percent": {"Cu 3d": 51, "O 2p": 40, "P 3p": 1, "the rest": 7}}, "ground_state": {"method": "r²SCAN", "program": "our DFT code", "energy_above_hull_meV_per_atom": 53, "magnetic_order": "antiferromagnetic"}, "notes_on_the_results": {"notes": ["The remaining notes are on the crystal's structure and ground state.", "Without a U, the gap in r²SCAN of a compound with moments on an open d shell can be several times too narrow."]}, "run_times": {"this_property": ["Our DFT code, r²SCAN single point with density of states (36 atoms, 4×4×4 k-mesh, 8×8×8 k-mesh for the density of states, spin-polarised): 5.7 min on 16 vCPUs (Intel Xeon)."]}}